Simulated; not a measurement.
{"title": "H• breaking the Si–Si back bond of (*Si)₃SiH, on Si(111), with one H on each top Si atom", "sort": "a radical's attack on a back bond", "process": "chemical etching, by neutral molecules or atoms in a vacuum, with no ions, light or solvent", "equation": "(*Si)₃SiH + H(g) → (*Si)₂SiH₂ + *Si•", "notation": "A star marks an atom that is bound to the rest of the solid, a dot a dangling bond, and (g) one molecule or atom in the gas.", "surface": "Si(111), with one H on each top Si atom.", "molecules": ["H, hydrogen atom"], "series": [{"series": "A radical breaks one of a surface atom's bonds (the etchant: H; the atom's end groups: H; the atom's bonds to the solid: 3; the atom that the radical attacks: the reacting one; the kind of bond: one to the solid)", "what_changes": "the surface and its site, and where an atom has unlike bonds the one that breaks", "here": "Si(111), with one H on each top Si atom; site 1; (*Si)₃SiH; bond to *Si (a back bond)"}, {"series": "A radical breaks one of a surface atom's bonds (the etchant: H; the surface: Si(111), with one H on each top Si atom; the site: 1; the atom's end groups at first: H; the atom that the radical attacks: the reacting one; the kind of bond: one to the solid; the earlier steps' gas: H₂)", "what_changes": "the number of earlier steps on that atom", "here": "0, (*Si)₃SiH, bond to *Si (a back bond)"}], "method": {"slab": "The slab was cut from the bulk crystal, with 3 bilayers and an H-capped back. The lowest bilayer and its H are held. For this record DFT relaxed all but the 27 held atoms of the slab's 72 (Si₅₄H₁₈), in a periodic cell of 11.53 by 11.53 Å at 120° (1.15 nm²) that is 25 Å high.", "dft": "Plane-wave PAW DFT, with a cutoff of 510 eV (around which the plane waves fade out), a 2×2 mesh of k-points shifted from Γ by 0.5 and 0.5 of a step, Gaussian smearing of 0.01 eV and a dipole correction. Each gas is one molecule in a box, at the same cutoff. Structures were converged on r²SCAN+rVV10's own forces, to 0.03 eV/Å unless a doubt says otherwise, by our optimiser, in which a learned potential only chooses the next point. Each energy is then a single point with a search for lower electronic states, magnetic ones included. The values in HSE06-D3(BJ), rev-vdW-DF2 and RPBE are such single points on r²SCAN+rVV10's structures, and not those methods' own minima or saddles. RPBE has no dispersion term, so can put a state that dispersion binds, as it does a large adsorbed molecule, far too high.", "search": "Paths were searched with the potential PET-MAD (PET-MAD-S 1.6, learned from r²SCAN without spin), with D3(BJ) added. From 3 choices of reacting atoms it relaxed 80 poses with the bonds half made, tried to climb from 7 of them to saddles, and drove the bonds from 26 other starts, and found 1 path. The lowest paths, if any, were then tried in DFT. A lower path, or another reaction altogether, may exist. Any barrier between the gas and the path's start wasn't searched for in DFT. Beside those counts, a second search from 27 new starts, with another learned potential, offered DFT two further paths. Paths that begin after some other reaction were refused. The lowest product was also sought by a second search, from new starts. Products with no other broken bond were also sought from every side of the bond. The searches for paths gave DFT none of this step. In a further try DFT led the etchant to the bond along 5 open lines, which PET-MAD had helped to choose. On a line, one of the etchant's atoms was held near points 0.2 Å apart while the rest relaxed roughly, and was then let go. Saddles were sought freely from the humps of any line that ended as asked. Of 5 starts, 3 gave the step's new bonds with no other change, and 2 took the etchant to another atom or bond. The path that is given came from that try.", "clusters": "A value “on a cluster” is the slab's in HSE06-D3(BJ), plus the named method's less HSE06-D3(BJ)'s on H17Si7, which is cut from each structure around the reacting atoms, with H on its 13 cut bonds. A gas is its own cluster. Those runs are the DFT code's, all-electron and scalar-relativistic, with the functionals in x2c-TZVPPall with added diffuse functions, and with no counterpoise correction. CCSD(T) is on restricted Hartree–Fock orbitals, with a frozen core and frozen natural orbitals, in x2c-TZVPPall, and MP2 adds the step to x2c-QZVPPall with diffuse functions, without extrapolating. Whatever the cluster leaves out, such as most of a molecule's binding by dispersion, stays the hybrid's. As a test of the cut, the change from r²SCAN+rVV10 to HSE06-D3(BJ) in the reaction energy differs by 0.03 eV between cluster and slab, or 4% of that value.", "zero_point_terms": "They are harmonic, from the vibrations of 11 atoms at and around the reacting bonds, with all the others held.", "warnings": "The optimiser's points go through the program's interface for dynamics, which can warn of a trajectory's energy whenever the search jumps to an unrelated structure. A real change of electronic state at a given structure shows against its single point, and is then listed as a doubt."}, "known_errors": ["For five abstractions of H from silanes and germane by H or Br atoms in the gas, whose measured activation energies are 0.03 to 0.22 eV, r²SCAN+rVV10 and HSE06-D3(BJ) gave no barrier, and CCSD(T) on r²SCAN+rVV10's paths was 67% too low, so all missed our mark. The highest step of one atom's removal didn't predict the measured activation energies of eight whole etches of Si and SiO₂, and missed our mark. Three of those, all by halogens or their atoms, had a stage for which no path to a stable product was found, and the other five were off by 0.8 eV on average (about 80%).", "In a random 44 steps with a whole barrier, a harder search from another seed moved that by a mean 0.04 eV (3%), and lowered no highest saddle by over 0.05 eV, but in two it found only a barrier 0.3 or 0.5 eV (5 or 48%) higher. Of eight with a partial or stray path, it lowered one by 1.05 eV (75% of those barriers' mean). Of 11 with no barrier, it gave a saddle in one. ", "Energies are electronic ones, extrapolated to no smearing, with no zero-point, thermal or entropy terms and no spin–orbit coupling. They hold for this slab and coverage, and the slab's size wasn't varied for this case."], "doubts": ["Semilocal DFT spreads an unpaired electron too widely, which usually lowers a radical's barriers, and can remove them."], "reacting_bonds": {"mechanism_searched": "The radical binds to the reacting Si atom, and the bond parts. An attack on the bond's other atom is another step.", "site_and_mechanism": "directly", "bonds_to_form": ["Si46–H73"], "bonds_to_break": ["Si46–Si45"]}, "outcome": "No barrier was found along this path. DFT followed it to the reacted state. It starts 0.05 eV below the reactants apart, with the gas's nearest atom 2.4 Å from one of the surface's. The etchant was led in along one line, and was let go 1.9 Å from the atom at which it was aimed. From any point to a later one the energy rose by no more than 0.01 eV. A free etchant may well be drawn to another atom first.", "values": [{"quantity": "barrier from the path's start to its end", "definition": "No saddle was found, in r²SCAN+rVV10. The other methods didn't test that.", "eV": {"r²SCAN+rVV10": 0.0}}, {"quantity": "reaction energy", "definition": "The energy of the path's end less that of the reactants apart. It's negative where the step releases energy. The product is the minimum in which this path ends, and may not be the lowest.", "eV": {"r²SCAN+rVV10": -0.81, "CCSD(T) on a cluster": -0.71, "HSE06-D3(BJ)": -0.75, "rev-vdW-DF2": -0.91, "RPBE": -0.67, "ωB97M-V on a cluster": -0.78}, "agreement": "The slab's 3 methods with dispersion agree on the sign, and span 0.16 eV, or 20% of r²SCAN+rVV10's value. RPBE, without dispersion, has the same sign as r²SCAN+rVV10.", "zero_point_term_to_add_eV": {"r²SCAN+rVV10": 0.19}}], "notes": ["A separate search over sites and conformers found no product of this equation alone that lies more than 0.05 eV below this path's."], "states": {"about": "All of these are r²SCAN+rVV10's, unless a key names another method. An atom's number is its place in the cell, and a bonded neighbour is any atom within about 1.3 times the sum of the covalent radii, which at a saddle can be a mere contact. Energies count from the surface before the step, with any arriving gas far away. Stiff vibrations are the harmonic ones above 1300 cm⁻¹, of the atoms around the reacting bonds alone. Bader's charges are left out where their basins were doubtful, and on a slab with covalent bonds between like atoms, where their signs can mislead. Löwdin's are on another scale, and are too positive by the electrons that their orbitals miss, as their mean shows. Atoms' moments are Hirshfeld's. A slab's gap and edges are those of the whole thin slab at its k-points, surface states and underside included, so they aren't the material's own. Those points omit Γ, so they can overstate even the slab's gap, and serve only to compare states. The dipole is the whole cell's, and is positive where its positive end is on top.", "in_order": [{"state": "the surface before the step", "is": "a minimum", "lengths_Å": {"Si46–Si45": 2.35}, "stiff_vibrations_per_cm": [2144, 2144, 2148], "bonded_neighbours_Å": {"Si45": "Si54 2.35, Si46 2.35, Si48 2.35, Si30 2.35", "Si46": "H64 1.50, Si37 2.35, Si45 2.35, Si43 2.35"}, "loewdin_charges_e": {"Si45": 0.02, "Si46": 0.15, "mean of all atoms": 0.04}, "gap_eV": {"r²SCAN+rVV10": 1.42, "HSE06-D3(BJ)": 1.85}, "band_edges_from_the_vacuum_eV": {"r²SCAN+rVV10": {"highest_filled": -5.04, "lowest_empty": -3.62}, "HSE06-D3(BJ)": {"highest_filled": -5.27, "lowest_empty": -3.42}}, "dipole_e_Å": 0.0}, {"state": "the arriving gas", "is": "an atom of H", "bonded_neighbours_Å": {"H73": "none"}, "loewdin_charges_e": {"H73": 0.0, "mean of all atoms": 0.0}, "moments_muB": {"molecule": 1.0, "H73": 1.0}}, {"state": "the path's start", "is": "no minimum, but the outer end of the line along which the etchant was led", "energy_eV": -0.05, "lengths_Å": {"Si46–H73": 3.68, "Si46–Si45": 2.35}}, {"state": "the path's end", "is": "a minimum", "energy_eV": -0.81, "lengths_Å": {"Si46–H73": 1.51, "Si46–Si45": 3.08}, "stiff_vibrations_per_cm": [2077, 2137, 2147, 2150], "bonded_neighbours_Å": {"Si45": "Si30 2.31, Si54 2.33, Si48 2.33", "Si46": "H64 1.49, H73 1.51, Si43 2.35, Si37 2.35", "H73": "Si46 1.51"}, "loewdin_charges_e": {"Si45": 0.01, "Si46": 0.25, "H73": -0.08, "mean of all atoms": 0.04}, "moments_muB": {"cell": 1.0, "Si45": 0.45}, "gap_eV": {"r²SCAN+rVV10": 0.78, "HSE06-D3(BJ)": 1.09}, "dipole_e_Å": -0.02}]}, "structures": {"about": "Positions in Å of the reacting groups and the atoms that hold them, with the vacuum along +z. The minima and saddles are r²SCAN+rVV10's. The slab is periodic in its plane, so two bonded atoms may be printed a cell apart.", "the path's start": "Si30 3.84 2.22 11.42; Si37 5.77 5.55 13.77; Si43 1.92 5.55 13.77; Si45 3.84 2.22 13.77; Si46 3.84 4.44 14.53; Si48 5.77 1.11 14.53; Si54 1.92 1.11 14.53; H64 3.85 4.44 16.02; H73 3.64 5.95 17.88", "the path's end": "Si30 3.84 2.21 11.35; Si37 5.78 5.56 13.81; Si43 1.91 5.56 13.81; Si45 3.84 2.18 13.66; Si46 3.85 4.95 15.02; Si48 5.75 1.16 14.51; Si54 1.93 1.16 14.51; H64 3.85 3.70 15.83; H73 3.85 6.01 16.08"}, "run_times": ["search for the step's paths with the learned potential PET-MAD and D3(BJ), 2 runs (73 atoms): 240 to 1,376 s each on 16 vCPUs (AMD EPYC).", "starts for a second search with the learned potential PET-MAD and D3(BJ), 2 runs (73 atoms): 63 to 76 s each on 8 vCPUs (AMD EPYC, Intel Xeon).", "searches for saddles and their ends with a learned potential, and not DFT, 2 runs (73 atoms): 21 to 28 s each on one shared H100.", "single points on a second search's paths with the learned potential PET-MAD and D3(BJ), 2 runs (73 atoms): 27 to 67 s each on 4 vCPUs (AMD EPYC).", "r²SCAN+rVV10 relaxation, with the learned potential PET-MAD choosing the steps, 6 runs (72 to 73 atoms): 25 to 288 s each on 16 vCPUs (AMD EPYC, Intel Xeon).", "r²SCAN+rVV10 single point, with a search for lower electronic states, 10 runs (72 to 73 atoms): 48 to 291 s each on 16 vCPUs (AMD EPYC, AMD EPYC 9755, Intel Xeon).", "r²SCAN+rVV10 relaxation of a molecule in the DFT code, with the learned potential PET-MAD choosing the steps (1 atoms): 36 s on 8 vCPUs (AMD EPYC).", "r²SCAN+rVV10 single point of a molecule in the DFT code, with a search for lower electronic states (1 atoms): 39 s on 8 vCPUs (AMD EPYC).", "r²SCAN+rVV10 search for saddles and their ends in the DFT code, with the learned potential PET-MAD choosing the steps, 2 runs (73 atoms): 206 to 2,415 s each on 16 vCPUs (AMD EPYC).", "search for the lowest product with the learned potential PET-MAD and D3(BJ) (73 atoms): 223 s on 16 vCPUs (AMD EPYC).", "rev-vdW-DF2 single point of a molecule in the DFT code, with a search for lower electronic states (1 atoms): 11 s on 8 vCPUs (AMD EPYC).", "RPBE single point of a molecule in the DFT code, with a search for lower electronic states (1 atoms): 8 s on 8 vCPUs (AMD EPYC).", "HSE06-D3(BJ) single point of a molecule in the DFT code, with a search for lower electronic states (1 atoms): 8 s on 8 vCPUs (AMD EPYC).", "rev-vdW-DF2 single point, with a search for lower electronic states, 4 runs (72 to 73 atoms): 28 to 57 s each on 16 vCPUs (AMD EPYC).", "RPBE single point, with a search for lower electronic states, 4 runs (72 to 73 atoms): 20 to 53 s each on 16 vCPUs (AMD EPYC).", "HSE06-D3(BJ) single point, with a search for lower electronic states, 3 runs (72 to 73 atoms): 13 to 17 s each on one H200.", "r²SCAN+rVV10 force constants by finite differences in the DFT code, 5 runs (72 to 73 atoms): 236 to 1,091 s each on 16 vCPUs (AMD EPYC, Intel Xeon).", "r²SCAN+rVV10 force constants by finite differences in the DFT code (1 atoms): 29 s on 8 vCPUs (AMD EPYC).", "single points of a molecule or a capped cluster in HSE06-D3(BJ), ωB97M-V, r²SCAN+rVV10, in a triple-zeta basis, in the DFT code, 5 runs (1 to 24 atoms): 4 to 137 s each on 8 vCPUs (AMD EPYC, Intel Xeon).", "CCSD(T) of a molecule or a capped cluster in a triple-zeta basis, with MP2 in a quadruple-zeta one, in the DFT code, 3 runs (1 to 18 atoms): 3 to 467 s each on 8 vCPUs (AMD EPYC).", "search for open lines to the bond with the learned potential PET-MAD and D3(BJ) (73 atoms): 209 s on 16 vCPUs (AMD EPYC).", "r²SCAN+rVV10 search for a direct attack in the DFT code, with the learned potential PET-MAD choosing the steps, 5 runs (73 atoms): 222 to 1,171 s each on 16 vCPUs (AMD EPYC, Intel Xeon).", "first guesses at the step's saddles with the learned potential PET-MAD and D3(BJ) (73 atoms): 126 s on 16 vCPUs (AMD EPYC).", "relaxations with a learned potential, and not DFT (73 atoms): 10 s on one shared H100.", "checks of the proposed structures with the learned potential PET-MAD and D3(BJ) (73 atoms): 28 s on 8 vCPUs (AMD EPYC).", "search for an intact product with the learned potential PET-MAD and D3(BJ) (73 atoms): 243 s on 16 vCPUs (AMD EPYC).", "HSE06-D3(BJ) single point, with a search for lower electronic states (73 atoms): 208 s on 16 vCPUs (AMD EPYC).", "CCSD(T) of a molecule or a capped cluster in a triple-zeta basis, with MP2 in a quadruple-zeta one, in the DFT code, 2 runs (23 to 24 atoms): 196 to 685 s each on 16 vCPUs (AMD EPYC, Intel Xeon)."]}